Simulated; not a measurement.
{"formula": "Sr2ScGaO5", "space_group": "Ima2", "property": "point defect", "of": {"defect": "Mg on Sc's site"}, "method": {"name": "HSE06 supercell at one k-point, with the atoms held where r²SCAN left them after a search in PBEsol, and corrected for its size", "program": "VASP 6.6.1, with our DFT code for the band gap and the permittivities, and pydefect 0.10.1 for the correction", "known_error": "Only two deep acceptors' levels were checked, which were 0.06 and 0.13 eV deeper than measured; it binds localised holes less deeply than our study in r²SCAN, by up to 2 eV in the widest gaps."}, "notes": ["Charges from +1 to −1 were calculated, in a supercell of 90 atoms whose images lie 11.8 Å apart. There, at one mean-value k-point, away from Γ, VASP relaxed nine defect structures with PBEsol, and then, with r²SCAN, the best at each charge that the defect held. A relaxation stops, often at its first step in the second functional, once it is predicted to gain under 4 meV more in the first or 8 meV in the second, and that gain is counted. One that runs out of steps may have up to 50 meV left. The size correction (after Kumagai and Oba) uses a static permittivity of 12 to 21 by axis.", "This Mg has no valence electron left to give once the defect's charge is −1, so at +1 the further holes are on the host's atoms. Only the nearest neighbours are listed, so longer bonds may be left out.", "The remaining notes are on the crystal's structure and ground state.", "The gap in r²SCAN is typically 20 to 30% too narrow, by our tests."], "caution": "Some of these results are doubtful; see the notes after them.", "values": {"host_band_gap_eV": 4.5, "stable_charges": null, "transition_levels": [{"charges": "+1/0", "above_valence_band_eV": null, "below_conduction_band_eV": null}, {"charges": "0/-1", "above_valence_band_eV": null, "below_conduction_band_eV": null}]}, "structure": {"cell": {"a": 15.112, "b": 5.925, "c": 5.697}, "sites": [["Sr", "8c", 0.1116, 0.0205, 0], ["Sc", "4a", 0, 0, 0.4937], ["Ga", "4b", 0.25, 0.5722, 0.0238], ["O", "4b", 0.25, 0.6592, 0.3447], ["O", "8c", 0.012, 0.7465, 0.2459], ["O", "8c", 0.1441, 0.0663, 0.4721]], "relaxed_in": "r²SCAN", "starting_structure": "a calculated one from the Materials Project"}, "ground_state": {"method": "r²SCAN", "program": "our DFT code", "energy_above_hull_meV_per_atom": 0, "magnetic_order": "none"}, "notes_on_the_results": {"notes": ["VASP then ran HSE06 on four of the defect's structures and on the perfect cell, with the atoms held. Those are the states that were stable in r²SCAN or might become so, and the hybrid hasn't tested any other charge. The valence-band top is the perfect cell's highest level, moved by r²SCAN's step from its k-point to the true top, and the gap of 4.5 eV is HSE06's by our DFT code.", "As the Fermi level rises through the gap, the defect's charge seems to go from +1 to 0, then −1. (+1/0) isn't settled: at a charge of 0, the study in r²SCAN, with self-interaction taken out, traps its hole, and the hybrid binds it less than that study does, and by under 0.6 eV if at all, on a structure from that study. The charge of +1 may not be stable at all, since the state at a charge of 0 may lie lower. (0/−1) isn't settled: at a charge of 0, the study in r²SCAN, with self-interaction taken out, traps its hole, and the hybrid binds it less than that study does, and by under 0.6 eV if at all, on a structure from that study. Whatever that state's energy, the charges +1 and −1 cross 0.45 eV above the valence-band top and 4.05 eV below the conduction-band bottom, so the acceptor level is at least that deep.", "Counting from the valence-band top, the study from r²SCAN's energies, in the same gap, has (0/−1) at 0.99 eV. That study's energy at a charge of 0 isn't plain r²SCAN's, whose self-interaction tends to spread a carrier. The trapped hole's energy is taken from its orbital, as calculated in the same structure without that carrier.", "At a charge of −1, it has 6 O at 2.04 to 2.26 Å, where Sc had 6 O at 2.06 to 2.22 Å. At a charge of +1, it has 6 O at 1.94 to 2.28 Å, where Sc had 6 O at 2.06 to 2.22 Å, and 2 O atoms have moved 0.7 Å off their sites, and two O have formed a bond of 1.56 Å.", "At a charge of +1, HSE06 leaves a force of 0.8 eV/Å, net of any in the perfect cell, on an atom, so that state might gain up to some tenths of an eV by relaxing. With self-interaction taken out, the study in r²SCAN traps a hole 0.99 eV from the valence-band top, at a charge of 0. Methods can differ by half an eV or more on such a carrier, even on one structure.", "These further numbers aren't settled. A state at a charge of 0 isn't counted, since a carrier is bound less than in r²SCAN with its self-interaction taken out. If it is counted, then by HSE06's own states, at +1, 0 and −1, (+1/0) lies 0.33 eV above the valence-band top, and (0/−1) lies 0.57 eV above the valence-band top.", "No starting structure put a second hole into the first one's distortion, so a state with two may lie lower than any here, which would deepen its level or add one.", "HSE06 often makes so wide a gap too narrow, by a few tenths of an eV or, in the widest, by over 2 eV, so levels may lie further from one edge or both than is given, and one just inside the true gap may be missed."]}, "run_times": {"this_property": ["Our DFT code, r²SCAN single point (18 atoms, 32 k-points): 11 s on 4 vCPUs (AMD EPYC).", "Our DFT code, HSE06 single point (18 atoms, 32 k-points): 54 s on 16 vCPUs (AMD EPYC).", "Our DFT code, r²SCAN single point with band energies (18 atoms, 75 k-points, bands at 4 k-points): 16 s on 4 vCPUs (AMD EPYC).", "Our DFT code, r²SCAN DFPT Γ-point phonons, permittivity and Born charges with their ground state (18 atoms, 32 k-points, further k-points of its own for the field's response): 6.7 min on 4 vCPUs (AMD EPYC 7R43).", "pydefect, finite-size charge corrections, 16 runs: 2 to 4 s each on 4 vCPUs, summing to 46 s.", "Its runs, timed or not, include those on the perfect crystal, and the semilocal search for the defect's structures."]}}